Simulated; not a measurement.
{"material": "amorphous SiO₂/largely crystalline HfO₂ with an oxide layer of Ta, at 10.9×10¹⁴ cations/cm²", "family": "thinner and thicker dipole layers between amorphous silica and largely crystalline hafnia", "design": {"dopant": "Ta", "codopant": null, "share": 50, "cations": 12}, "added_cations_1e14_per_cm2": {"Ta": 10.88}, "method": "Learned potentials made this structure. NEP89 quenched the two films, and PET-MAD relaxed them, and then, with every mass set to 25 u, melted the middle of the stack at 5000 K, held it at 3200 K for 4.5 ps, cooled it to 1400 K in 9 ps and then to 100 K, and relaxed it. r²SCAN at 500 eV (PAW, Γ point, dipole correction) then relaxed it for up to 12 steps, towards 0.12 eV/Å. Atoms tagged 0 stayed where the potentials put them, and those tagged 2 moved as one body. The undoped stacks' and crystalline oxides' values were calculated beforehand in the DFT code, with the same PAW files. A threshold shift is the vacuum step of a blank, which is the same stack with a layer of HfO₂, less this stack's. The blank's layer has as many cations as this one. What HSE06 adds to the blank is taken from a blank with eight. No cell was tested for whether bonds still join the silica to the hafnia.", "check_against_measurements": "At this dose the method failed its check. With La, Al and Y, mean shifts from the blank were 0.37 V off, where predicting no shift gives 0.29, though the three came out in the measured order. From the stack with no layer, which wasn't the check's zero, they were 0.20 V off. The measured values were interpolated or scaled from other doses, and the other elements and quantities are unchecked at this one. Measured with Ta alone, in other stacks: about +0.1 V from a cap of unknown dose (Sato et al., VLSI Symposium 2008).", "limits": "There is no silicon channel, gate metal or fixed charge, and the layer was put at the interface by hand. The potentials have no explicit long-range electrostatics. PET-MAD's energies favour large dipoles more than r²SCAN's do, so it probably exaggerates differences between layers. The slab's free faces can set its gap. The melt's height is fixed by an assumed volume for each oxide, which the added thickness mostly repeats.", "note": "This is one small glass. Its step scatters from glass to glass by 0.6 to 1.2 V, depending on the layer, so only the mean of many is a prediction. A state's shares are as the DFT code divides it among the atoms, and another division would give other shares.", "zero_of_the_shifts": "The blank only adds HfO₂ to HfO₂, which should shift nothing, yet its vacuum step lies 0.41 ± 0.05 V from that of the stack with no layer, for an unknown cause. So the zero of these shifts is unsure by about that much, and those from the blank were mostly more negative than the measured ones. This layer's mean shift is negative from the blank and positive from the stack with no layer, so the calculation doesn't show which way it moves a threshold.", "threshold_shift_of_all_cells_V": {"mean": -0.365, "standard_error": 0.061, "cells": 128, "mean_from_the_stack_with_no_layer": 0.045}, "r2SCAN": {"vacuum_step_hafnia_less_silica_eV": -1.001, "slab_gap_eV": 3.634, "highest_filled_state_shares": {"Si": 0.0, "O": 0.96, "Hf": 0.04, "Ta": 0.0}, "lowest_empty_state_shares": {"Si": 0.01, "O": 0.35, "Hf": 0.02, "Ta": 0.62}, "threshold_shift_V": -0.928, "largest_force_left_eV_per_angstrom": 0.09, "dopants": {"Ta": {"effective_coordination_number": 4.86, "oxygen_bond_angstrom": 1.925, "share_of_its_oxygens_on_Si": 0.21, "share_of_its_oxygens_on_Hf": 0.47}}, "Si_O_Si_bridges": 43, "oxygens_on_one_Si": 10, "O_O_bonds": 0}, "structure_from_the_learned_potentials": {"cell_angstrom": [10.5, 10.5, 32.0], "elements": "Si Si O O Si O O Si O Si Si Si O O O O Si Si O O O O Si O O O O O Si O Si O O O O O Si O Si O Si O O O O O O O O O Si O Si Si Si Si O Si O O O O O Si Si O O O O O O Si O Hf O Hf O O O O O O O O O Hf O Hf Hf O O O O O O Hf Hf O Hf Hf O O O O O O Hf Hf O Hf Hf Hf O O Hf O Hf O O Hf O Hf O O Hf Hf O Hf O O O O O O Hf O O O O Hf O Hf O O Ta O Ta O O Ta O Ta O O O O O Ta O O Ta O O Ta O O O O Ta O Ta O O Ta O O O Ta O O O O O O Ta O", "tags": "011000010001101000101101010110100101011010111000000101110001111011010101222121111121211212211212111121122221112122212222222212112221112211221111111111111111111111111111111111111111111111", "positions_angstrom": [[4.136, 7.156, 6.642], [1.599, 9.947, 18.084], [8.821, 5.487, 10.862], [8.192, 3.64, 8.96], [0.783, 10.255, 6.294], [3.46, 0.611, 9.326], [5.888, 6.121, 8.86], [1.689, 4.834, 10.858], [10.328, 5.417, 8.239], [1.398, 2.364, 6.787], [1.23, 7.497, 6.213], [4.092, 0.68, 13.066], [7.147, 7.104, 11.691], [1.045, 3.868, 6.363], [3.28, 4.772, 11.169], [9.166, 0.664, 9.159], [3.33, 0.616, 7.718], [4.938, 7.411, 9.257], [5.236, 6.555, 13.339], [4.761, 0.127, 7.179], [3.516, 5.014, 14.346], [4.265, 9.517, 12.881], [5.347, 4.935, 7.838], [3.139, 1.122, 11.844], [4.253, 4.158, 8.747], [7.878, 9.523, 16.856], [7.31, 9.97, 7.395], [1.312, 6.235, 10.155], [8.387, 10.483, 10.528], [4.71, 5.647, 6.522], [8.526, 3.93, 10.548], [0.608, 2.029, 8.168], [0.932, 1.259, 5.658], [1.038, 0.902, 10.415], [3.703, 7.352, 8.2], [5.663, 5.027, 11.094], [5.804, 9.42, 7.463], [5.045, 2.611, 10.661], [8.616, 7.416, 10.974], [8.168, 1.87, 7.013], [0.483, 2.287, 9.774], [9.794, 10.191, 6.89], [0.404, 5.946, 18.01], [6.987, 0.811, 10.702], [0.732, 10.24, 13.879], [0.265, 6.257, 5.769], [1.03, 7.616, 7.842], [5.348, 8.243, 6.395], [2.071, 10.156, 7.312], [5.714, 8.797, 8.967], [7.937, 3.423, 7.387], [9.783, 2.874, 10.678], [8.584, 0.428, 7.637], [2.516, 0.335, 10.597], [4.52, 4.09, 10.383], [3.43, 8.433, 12.012], [6.418, 3.913, 7.21], [10.377, 4.962, 6.676], [2.784, 7.264, 5.785], [4.562, 7.441, 10.964], [9.578, 7.889, 12.264], [1.545, 3.514, 9.968], [7.434, 3.204, 11.599], [0.256, 6.779, 9.007], [6.309, 2.023, 11.51], [5.549, 1.424, 12.877], [2.973, 2.084, 7.089], [9.559, 7.558, 9.623], [0.846, 8.879, 5.442], [7.971, 8.95, 10.487], [8.918, 4.305, 6.432], [5.764, 6.418, 11.856], [3.633, 0.33, 26.493], [10.253, 7.328, 25.03], [6.119, 2.078, 24.73], [8.734, 5.631, 22.298], [6.117, 5.578, 24.737], [4.846, 7.323, 22.835], [5.467, 4.544, 16.236], [9.656, 3.834, 22.913], [7.475, 5.753, 20.256], [2.752, 8.836, 17.92], [0.868, 9.076, 24.738], [1.013, 5.673, 15.337], [0.866, 5.579, 24.743], [8.726, 9.589, 18.927], [8.128, 10.277, 14.296], [2.34, 2.079, 26.122], [6.134, 0.178, 20.956], [8.882, 3.827, 26.498], [8.843, 2.084, 24.534], [10.175, 0.134, 22.902], [8.324, 3.174, 20.716], [3.596, 2.085, 24.538], [2.357, 6.826, 19.783], [10.253, 3.828, 25.027], [3.932, 1.958, 22.31], [6.596, 7.179, 15.515], [9.034, 5.653, 18.714], [8.027, 2.53, 22.642], [6.118, 9.077, 24.734], [2.375, 7.335, 22.815], [7.294, 8.96, 20.474], [3.594, 9.076, 24.541], [3.631, 3.828, 26.496], [8.84, 5.577, 24.542], [2.339, 5.577, 26.126], [3.411, 9.1, 22.415], [4.318, 1.828, 17.438], [8.652, 9.12, 22.382], [2.339, 9.076, 26.125], [0.795, 0.188, 21.251], [8.882, 0.331, 26.488], [8.88, 7.328, 26.5], [7.588, 9.076, 26.122], [10.124, 7.323, 22.799], [10.256, 0.328, 25.021], [6.441, 3.827, 26.548], [3.59, 5.577, 24.54], [7.59, 2.079, 26.118], [3.63, 7.327, 26.495], [5.006, 0.329, 25.024], [6.443, 0.33, 26.548], [1.19, 3.826, 26.554], [3.588, 5.608, 22.486], [7.588, 5.577, 26.125], [7.629, 0.39, 22.396], [6.3, 4.049, 20.523], [1.193, 0.329, 26.548], [1.19, 7.33, 26.558], [6.44, 7.328, 26.55], [6.049, 2.272, 21.604], [4.423, 1.017, 20.264], [7.503, 0.806, 19.493], [5.002, 3.828, 25.022], [8.842, 9.074, 24.54], [7.121, 4.346, 22.559], [1.764, 5.258, 21.757], [0.868, 2.08, 24.734], [5.003, 7.326, 25.024], [3.189, 1.064, 14.363], [5.999, 7.328, 20.991], [7.531, 7.341, 22.434], [4.392, 3.814, 22.977], [8.952, 2.293, 19.113], [2.753, 2.804, 20.893], [3.389, 7.08, 18.25], [1.895, 3.164, 18.296], [9.757, 9.346, 20.72], [1.103, 6.952, 21.33], [4.965, 5.526, 20.997], [1.964, 5.772, 13.799], [1.099, 4.837, 12.407], [9.969, 6.066, 20.6], [2.898, 5.351, 17.43], [9.817, 3.72, 18.182], [3.949, 7.215, 16.133], [1.247, 4.527, 17.138], [7.198, 3.52, 18.546], [2.543, 9.214, 10.916], [3.227, 2.15, 19.208], [9.451, 8.116, 14.978], [4.802, 8.997, 20.943], [8.308, 0.721, 15.958], [6.916, 1.956, 16.275], [9.186, 0.947, 17.709], [2.015, 0.521, 19.25], [10.257, 1.566, 20.178], [1.377, 1.253, 15.149], [1.453, 3.048, 15.655], [5.707, 3.058, 17.375], [8.505, 7.634, 18.309], [2.44, 0.488, 22.404], [9.613, 9.451, 13.374], [9.302, 0.107, 11.877], [8.538, 5.766, 16.705], [1.64, 0.327, 16.687], [8.262, 7.554, 16.289], [9.902, 1.468, 15.279], [2.57, 7.403, 12.921], [4.921, 0.211, 22.884], [1.738, 8.891, 21.13], [4.795, 3.55, 19.109], [0.15, 9.345, 18.295], [5.029, 6.12, 15.223], [5.074, 7.152, 18.91]]}, "structure_after_r2SCAN": {"cell_angstrom": [10.5, 10.5, 32.0], "elements": "Si Si O O Si O O Si O Si Si Si O O O O Si Si O O O O Si O O O O O Si O Si O O O O O Si O Si O Si O O O O O O O O O Si O Si Si Si Si O Si O O O O O Si Si O O O O O O Si O Hf O Hf O O O O O O O O O Hf O Hf Hf O O O O O O Hf Hf O Hf Hf O O O O O O Hf Hf O Hf Hf Hf O O Hf O Hf O O Hf O Hf O O Hf Hf O Hf O O O O O O Hf O O O O Hf O Hf O O Ta O Ta O O Ta O Ta O O O O O Ta O O Ta O O Ta O O O O Ta O Ta O O Ta O O O Ta O O O O O O Ta O", "tags": "011000010001101000101101010110100101011010111000000101110001111011010101222121111121211212211212111121122221112122212222222212112221112211221111111111111111111111111111111111111111111111", "positions_angstrom": [[4.136, 7.156, 6.642], [2.008, 9.786, 17.928], [8.9, 5.496, 10.831], [8.192, 3.64, 8.96], [0.783, 10.255, 6.294], [3.46, 0.611, 9.326], [5.888, 6.121, 8.86], [1.729, 4.844, 10.85], [10.328, 5.417, 8.239], [1.398, 2.364, 6.787], [1.23, 7.497, 6.213], [4.264, 0.647, 13.014], [7.214, 7.094, 11.615], [1.045, 3.868, 6.363], [3.332, 4.823, 11.139], [9.166, 0.664, 9.159], [3.33, 0.616, 7.718], [4.938, 7.411, 9.257], [5.371, 6.59, 13.292], [4.761, 0.127, 7.179], [3.787, 4.886, 14.226], [4.426, 9.495, 12.809], [5.347, 4.935, 7.838], [3.254, 1.106, 11.84], [4.253, 4.158, 8.747], [8.196, 9.354, 16.773], [7.31, 9.97, 7.395], [1.31, 6.242, 10.156], [8.445, 10.492, 10.535], [4.71, 5.647, 6.522], [8.586, 3.951, 10.527], [0.608, 2.029, 8.168], [0.932, 1.259, 5.658], [1.097, 0.932, 10.446], [3.703, 7.352, 8.2], [5.719, 5.018, 11.08], [5.804, 9.42, 7.463], [5.116, 2.625, 10.64], [8.664, 7.437, 10.924], [8.168, 1.87, 7.013], [0.55, 2.304, 9.773], [9.794, 10.191, 6.89], [0.86, 5.837, 17.956], [7.06, 0.84, 10.677], [1.03, 10.134, 13.698], [0.265, 6.257, 5.769], [1.03, 7.616, 7.842], [5.348, 8.243, 6.395], [2.071, 10.156, 7.312], [5.714, 8.797, 8.967], [7.937, 3.423, 7.387], [9.841, 2.898, 10.648], [8.584, 0.428, 7.637], [2.564, 0.332, 10.624], [4.562, 4.097, 10.376], [3.509, 8.429, 12.015], [6.418, 3.913, 7.21], [10.377, 4.962, 6.676], [2.784, 7.264, 5.785], [4.606, 7.432, 10.946], [9.696, 7.867, 12.164], [1.619, 3.525, 9.949], [7.51, 3.234, 11.592], [0.256, 6.779, 9.007], [6.397, 2.054, 11.48], [5.686, 1.434, 12.844], [2.973, 2.084, 7.089], [9.528, 7.57, 9.533], [0.846, 8.879, 5.442], [8.004, 8.973, 10.492], [8.918, 4.305, 6.432], [5.836, 6.424, 11.802], [4.142, 0.174, 26.324], [10.761, 7.171, 24.86], [6.628, 1.922, 24.56], [9.213, 5.456, 22.16], [6.625, 5.421, 24.568], [5.335, 7.161, 22.664], [5.808, 4.391, 16.102], [10.14, 3.665, 22.738], [7.929, 5.581, 20.101], [3.17, 8.691, 17.775], [1.376, 8.92, 24.568], [1.329, 5.584, 15.308], [1.374, 5.422, 24.574], [9.166, 9.429, 18.798], [8.306, 10.096, 14.208], [2.848, 1.922, 25.952], [6.585, 0.015, 20.809], [9.39, 3.67, 26.329], [9.351, 1.927, 24.365], [10.66, -0.008, 22.736], [8.787, 3.027, 20.555], [4.104, 1.929, 24.368], [2.856, 6.679, 19.68], [10.761, 3.672, 24.857], [4.395, 1.8, 22.155], [6.955, 6.947, 15.395], [9.486, 5.538, 18.593], [8.508, 2.359, 22.482], [6.626, 8.921, 24.565], [2.86, 7.174, 22.672], [7.76, 8.802, 20.337], [4.102, 8.92, 24.372], [4.139, 3.671, 26.327], [9.348, 5.421, 24.372], [2.847, 5.42, 25.957], [3.888, 8.938, 22.258], [4.682, 1.675, 17.311], [9.132, 8.958, 22.231], [2.847, 8.92, 25.956], [1.278, 0.04, 21.092], [9.39, 0.174, 26.319], [9.388, 7.171, 26.33], [8.096, 8.92, 25.953], [10.614, 7.177, 22.655], [10.764, 0.172, 24.852], [6.949, 3.67, 26.378], [4.099, 5.421, 24.37], [8.098, 1.922, 25.949], [4.138, 7.171, 26.325], [5.514, 0.172, 24.854], [6.951, 0.173, 26.378], [1.699, 3.67, 26.384], [4.066, 5.45, 22.319], [8.096, 5.42, 25.955], [8.105, 0.229, 22.232], [6.75, 3.877, 20.378], [1.701, 0.172, 26.378], [1.698, 7.174, 26.388], [6.948, 7.172, 26.381], [6.522, 2.104, 21.45], [4.876, 0.871, 20.118], [7.959, 0.649, 19.358], [5.51, 3.671, 24.853], [9.35, 8.918, 24.37], [7.6, 4.18, 22.403], [2.228, 5.096, 21.616], [1.376, 1.923, 24.565], [5.511, 7.169, 24.854], [3.436, 1.008, 14.344], [6.478, 7.164, 20.838], [8.019, 7.177, 22.269], [4.879, 3.66, 22.79], [9.376, 2.133, 18.952], [3.149, 2.606, 20.781], [3.825, 6.932, 18.111], [2.307, 3.013, 18.186], [10.227, 9.2, 20.572], [1.576, 6.796, 21.2], [5.433, 5.373, 20.823], [2.216, 5.67, 13.748], [1.193, 4.793, 12.405], [10.425, 5.924, 20.476], [3.309, 5.2, 17.298], [10.231, 3.598, 18.029], [4.289, 7.12, 16.011], [1.625, 4.381, 17.062], [7.59, 3.305, 18.403], [2.595, 9.21, 10.94], [3.646, 1.987, 19.08], [9.795, 8.038, 14.868], [5.266, 8.829, 20.771], [8.582, 0.545, 15.856], [7.222, 1.792, 16.139], [9.584, 0.787, 17.531], [2.45, 0.351, 19.093], [10.685, 1.374, 19.986], [1.612, 1.132, 15.037], [1.665, 2.928, 15.562], [6.06, 2.92, 17.247], [8.905, 7.482, 18.177], [2.92, 0.315, 22.257], [9.842, 9.398, 13.287], [9.418, 0.097, 11.842], [9.002, 5.638, 16.57], [1.939, 0.18, 16.547], [8.61, 7.4, 16.16], [10.135, 1.284, 15.077], [2.703, 7.375, 12.928], [5.405, 0.046, 22.712], [2.205, 8.738, 20.993], [5.191, 3.391, 18.999], [0.568, 9.165, 18.149], [5.316, 5.976, 15.12], [5.529, 6.99, 18.714]]}, "run_times": ["melt and quench of 2 cells with the learned potential PET-MAD, 64 runs (186 atoms): 2,757 to 5,511 s each on 4 vCPUs (AMD EPYC, Intel Xeon).", "r²SCAN relaxation, 128 runs (186 atoms): 140 to 1,916 s each on 16 vCPUs (AMD EPYC, Intel Xeon).", "HSE06 single point, 4 runs (186 atoms): 699 to 1,373 s each on 16 vCPUs (AMD EPYC, Intel Xeon)."]}